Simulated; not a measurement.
{"formula": "C8H10N6O5", "space_group": "P2_1", "property": "effective masses", "method": {"name": "r²SCAN+rVV10 without spin–orbit coupling or phonons, as the bare bands' conductivity masses, averaged over each edge's carriers at 300 K", "program": "The DFT code and BoltzTraP2 26.3.1"}, "notes": ["A carrier's mass is the harmonic mean over directions.", "The distance to the next band is the least at one k-point, among the states within 0.1 eV of the edge.", "A density-of-states mass gives the effective density of states at 300 K, and can lie under the conductivity mass where a band isn't parabolic.", "Values are capped at 50 mₑ. A heavier mass is only rough, and the interpolation's noise can make it far too light.", "Coordinates of k are in the reciprocal axes of the conventional cell.", "The remaining notes are on the crystal's structure and ground state.", "In a crystal of molecules, the gap in r²SCAN+rVV10 was typically 35 to 45% narrower than by G₀W₀ in our tests."], "values": {"electron_mass_mₑ": 22, "electron_masses_by_direction_mₑ": {"along [10−1]": 13, "at 3° from [101]": 27, "along b": "over 50"}, "electron_density_of_states_mass_mₑ": 13, "effective_density_of_conduction_states_at_300_K_per_cm3": 1.1e+21, "conduction_bottom_at": "zone-boundary point k = (0, 0, 0.5)", "distance_to_the_next_conduction_band_eV": 0.0, "hole_mass_mₑ": 5.9, "hole_masses_by_direction_mₑ": {"at 12° from [101]": 3.2, "along b": 7.0, "at 8° from [10−1]": 18}, "hole_density_of_states_mass_mₑ": 7.6, "effective_density_of_valence_states_at_300_K_per_cm3": 5.3e+20, "valence_top_at": "zone-boundary point k = (0, 0, 0.5)", "distance_to_the_next_valence_band_eV": 0.0}, "structure": {"cell": {"a": 6.612, "b": 12.936, "c": 7.07, "beta": 113.77}, "sites": [["C", "2a", 0.007, 0, 0.4493], ["C", "2a", 0.0363, 0.0832, 0.5773], ["C", "2a", 0.1785, 0.8368, 0.9262], ["C", "2a", 0.3551, 0.0049, 0.625], ["C", "2a", 0.3631, 0.1789, 0.0352], ["C", "2a", 0.3732, 0.1555, 0.8479], ["C", "2a", 0.3654, 0.7643, 0.9729], ["C", "2a", 0.4061, 0.4823, 0.2839], ["H", "2a", 0.0745, 0.6409, 0.4069], ["H", "2a", 0.0765, 0.8159, 0.009], ["H", "2a", 0.0771, 0.8374, 0.7607], ["H", "2a", 0.2402, 0.824, 0.4135], ["H", "2a", 0.24, 0.9151, -0.0252], ["H", "2a", 0.3125, 0.5429, 0.3198], ["H", "2a", 0.3435, 0.4753, 0.1161], ["H", "2a", 0.3782, 0.7448, 0.5772], ["H", "2a", 0.3789, 0.4093, 0.3466], ["H", "2a", 0.4024, 0.721, 0.2772], ["O", "2a", 0.0638, 0.0837, 0.0105], ["O", "2a", 0.1909, 0.3829, 0.7937], ["O", "2a", 0.2469, 0.1683, 0.295], ["O", "2a", 0.2919, 0.7516, 0.4268], ["O", "2a", 0.3668, 0.5088, 0.7216], ["N", "2a", 0.1957, 0.4617, 0.6978], ["N", "2a", 0.2015, 0.9528, 0.4787], ["N", "2a", 0.2161, 0.1411, 0.1188], ["N", "2a", 0.2592, 0.0858, 0.6904], ["N", "2a", 0.4539, 0.7107, 0.1538], ["N", "2a", 0.4734, 0.7456, 0.8553]], "relaxed_in": "r²SCAN+rVV10", "starting_structure": "a measured one from the Crystallography Open Database"}, "ground_state": {"method": "r²SCAN+rVV10", "program": "dft", "energy_above_hull_meV_per_atom": 392, "magnetic_order": "none"}, "notes_on_the_results": {"notes": ["Electrons, whose edge lies at the zone-boundary point k = (0, 0, 0.5): 12.7 mₑ along [10−1], 26.7 at 3° from [101] and 58 along b, with a harmonic mean of 22.4. Their density-of-states mass, with all bands and valleys, is 12.6 mₑ. At the edge's own wavevector, the next band lies 0.03 eV higher. Among the states within 0.1 eV of the edge, that vertical distance falls to zero.", "The remaining notes are on the crystal's structure and ground state.", "Its volume ends 6% smaller than in the measured structure from which it began. The calculation leaves out thermal and zero-point expansion."], "on_the_method": {"known_error": "We have no test on crystals of molecules or on bands as narrow as its electrons' and holes', whose masses depend strongly on the functional, and whose real carriers often hop as small polarons."}}, "run_times": {"this_property": ["r²SCAN+rVV10 single point with band energies, 6 runs (58 atoms, 18 k-points): from 11 s (bands at 1 k-point) to 99 s (bands at 320 k-points) on 16 vCPUs (AMD EPYC), summing to 5.8 min.", "BoltzTraP2, band interpolation and Boltzmann transport (58 atoms, 8 bands, 345 irreducible k-points): 6 s on 4 vCPUs (AMD EPYC).", "Together these used 93 vCPU-minutes."]}}